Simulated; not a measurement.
{"material": "amorphous As₄₀Te₄₈.₆S₁₁.₄", "family": "chalcogenide glasses", "design": {"Ge": 0, "As": 40, "Sb": 0, "Si": 0, "Ga": 0, "chalcogens": {"Te": 81, "S": 19}}, "nominal_atomic_percent": {"As": 40, "Te": 48.6, "S": 11.4}, "method": "A learned potential (a NEP fitted to r²SCAN-D3) cooled 16 melts of about 400 atoms from 1400 K at 0.5 K/ps in LAMMPS. The melts were cooled under 0.1 GPa, which was then released. The densities and neighbours are the potential's, at 300 K, over the 16 that stayed amorphous. The mean coordination counts an atom's neighbours, which lie within 1.18 times the sum of the covalent radii. The neighbours are counted in the same way. The rest are means over small cells, which the potential quenched faster. r²SCAN-D3 in the DFT code relaxed the atoms without spin, in a cell whose volume the potential had set, and HSE06 was run on the result. A gap lies between a cell's highest filled and lowest empty levels at Γ. The gap without tail states leaves about four orbitals per hundred atoms out of each band. The formation energy is from the elements' crystals, with no correction. The quench is many orders of magnitude faster than any real melt's, and the glass has no hydrogen or pores, so a deposited film may be denser or lighter. This composition may crystallise or unmix when it is really melted. In tests r²SCAN-D3 lowered the potential's resting cells by 20 to 75 meV/atom, so the potential's structures are approximate.", "check_against_measurements": {"summary": "This method's density was compared with 44 bulk chalcogenide glasses. It was 5% low on average and 12% low at worst, and a change between any two was off by 4.4% (root mean square). Between like glasses of one series it did no better than keeping the volume of an atom constant. The error follows the composition, for a reason that is unchecked. Ge–As–Se glasses with at most 25% Ge and at least 60% Se were 6 to 10% too light and GeS₂ 12%, while selenides with 33 to 40% Ge were within 2%, glasses with Ga within about 3%, and tellurides 0 to 5% too light. The number density is the same quantity over the known mean mass, so it has the same errors. No deposited film was compared, and nor was any gap, formation energy or coordination number.", "properties": {"density": {"bar": "met", "least_change_taken_as_resolved": "13%"}, "number density": {"bar": "met", "least_change_taken_as_resolved": "13%"}}}, "density_g_per_cm3": {"mean": 5.057, "standard_error": 0.006}, "atoms_per_nm3": {"mean": 31.842, "standard_error": 0.04}, "mean_coordination": {"mean": 2.529, "standard_error": 0.007}, "formation_energy_ev_per_atom": {"mean": 0.079, "standard_error": 0.004}, "r2scan_gap_ev": {"mean": 0.693, "standard_error": 0.047}, "r2scan_gap_without_tail_states_ev": {"mean": 1.114, "standard_error": 0.023}, "hse06_gap_ev": {"mean": 1.014, "standard_error": 0.053}, "hse06_gap_without_tail_states_ev": {"mean": 1.475, "standard_error": 0.025}, "each_glass_density_g_per_cm3": [5.071, 5.061, 5.019, 5.091, 5.094, 5.096, 5.069, 5.058, 5.021, 5.028, 5.049, 5.081, 5.047, 5.05, 5.039, 5.033], "neighbours": {"As": {"As": {"number": 1.086, "distance_angstrom": 2.52}, "S": {"number": 0.562, "distance_angstrom": 2.287}, "Te": {"number": 1.403, "distance_angstrom": 2.685}}, "S": {"As": {"number": 1.97, "distance_angstrom": 2.287}, "Te": {"number": 0.022, "distance_angstrom": 2.605}}, "Te": {"As": {"number": 1.154, "distance_angstrom": 2.685}, "S": {"number": 0.005, "distance_angstrom": 2.605}, "Te": {"number": 1.066, "distance_angstrom": 2.896}}}, "small_cells": {"asked": 6, "relaxed": 6, "with_hse06": 6, "whose_relaxation_ended_early": 0, "with_crystalline_order": 0}, "run_times": ["a learned potential's quench at 0.5 K/ps in LAMMPS, 4 melts to a run, 4 runs (399 to 401 atoms): 6,819 to 6,935 s each on 4 vCPUs (AMD EPYC).", "a learned potential's quench of 6 small cells in LAMMPS (80 atoms): 218 s on 4 vCPUs (AMD EPYC).", "r²SCAN-D3 relaxation, 6 runs (79 to 80 atoms): 253 to 801 s each on 16 vCPUs (Intel Xeon).", "r²SCAN-D3 single point, 6 runs (79 to 80 atoms): 22 to 59 s each on 16 vCPUs (Intel Xeon).", "HSE06 single point, 6 runs (79 to 80 atoms): 197 to 455 s each on 16 vCPUs (AMD EPYC, Intel Xeon)."]}